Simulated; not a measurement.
{"formula": "V5Ni4P4", "space_group": "I4/m", "property": "optical response and colour of a metal", "method": {"name": "r²SCAN", "program": "dft", "known_error": "In our tests on 21 metals, its reflectance near 633 nm missed the measured one by 4 percentage points in the median, but by 19 to 28 in copper, TiN and AuAl₂, and in an earlier test by 38 in VN."}, "notes": ["The spectrum is that of independent particles, without local fields or spin–orbit coupling. The free electrons' damping isn't calculated, but taken as 0.1 eV. The transitions between bands are smeared by 0.1 eV, and their lifetimes, which would smooth peaks and dips, are left out.", "A reflectance is a flat surface's at normal incidence, and the colour is that of its mirror reflection in daylight. They and ε are means over polarisations. The film is free-standing and has that mean ε, and the sunlight is AM1.5G. The sphere is far smaller than the wavelength, and a value for a range is a mean over photon energy.", "The lowest plasmon is taken as the first energy at which ε₁ rises through zero with an ε₂ under 2, or under 5 if that zero is sharp. The strongest peak of energy loss can lie far higher. Over 8 eV ε₁ often grazes zero, so the plasmon can be many eV wide, and another zero could have counted. Its energy hasn't been tested against measurement."], "structure": {"cell": {"a": 9.447, "c": 3.388}, "sites": [["V", "2a", 0, 0, 0], ["V", "8h", 0.3092, 0.3753, 0], ["Ni", "8h", 0.1107, 0.5885, 0], ["P", "8h", 0.0606, 0.2498, 0]], "relaxed_in": "r²SCAN", "starting_structure": "a guess, made by putting other elements into another crystal's structure, and relaxing or resizing it with learned potentials"}, "values": {"unscreened_plasma_energy_of_free_electrons_eV": 2.34, "polarisation_of_plasmon_and_onset": "none, as they are those of the mean ε", "lowest_plasmon_eV": 22.01, "interband_onset_eV": null, "reflectance_percent": {"450 nm": 49, "550 nm": 51, "633 nm": 54, "650 nm": 55}, "permittivity_at_633_nm": {"ε1": 0.82, "ε2": 22}, "interband_ε2": {"0.5 eV": 72, "0.75 eV": 56, "1 eV": 44, "1.25 eV": 33, "1.5 eV": 26, "2 eV": 22, "3 eV": 16, "5 eV": 8.6}, "colour_CIELAB": {"L*": 77, "a*": 3, "b*": 3, "C*": 4}, "sunlight_absorbed_by_an_opaque_piece_percent": 43, "daylight_through_a_10_nm_film_percent": 24, "width_of_hyperbolic_range_eV": 0.0, "absorption_of_a_small_sphere_in_water_um2_per_um3": {"400 to 700 nm": 13, "700 to 1350 nm": 4.6}, "mean_interband_ε2_from_800_to_2500_nm": 44}, "ground_state": {"method": "r²SCAN", "program": "dft", "energy_above_hull_meV_per_atom": 0, "magnetic_order": "none"}, "notes_on_the_results": {"notes": ["The free electrons' plasma energy is 2.34 eV (2.3 across c and 2.4 along c). The mean ε₁ first rises through zero at 0.38 eV, but with an ε₂ of 94 that is too damped to count as a plasmon. The lowest zero that is sharp, or has little loss, is the plasmon at 22.01 eV.", "The mean ε₂ of the transitions between bands is already over 1 at 0.3 eV, the lowest energy that is looked at, so no onset is given. A clear window, in which it stays under 1 just above the plasmon, is looked for only where the plasmon lies under 5 eV.", "At 633 nm, by axis, ε is 3.2 + 20i across c and −3.8 + 26i along c. Depending on the polarisation, it reflects 52% across c and 60% along c, a contrast of 9 points by the unrounded values.", "The absorption of a small sphere of it in water has no strong, clear peak between 0.5 and 5 eV, but rises to 52 μm² per μm³ by 5 eV. The sphere's plasmon needs ε₁ near −3.5 and a small ε₂.", "From 6.45 eV to 7.62 eV, ε₁ is negative for one polarisation and positive for another, and that is the widest of several such stretches. But to count as hyperbolic it has to be larger in size than ε₂ in both, and no such range is 0.05 eV wide. Within that stretch it comes nearest at 7.27 eV, where ε is 1.2 + 7.2i across c and −1.1 + 7.2i along c."]}, "run_times": {"this_property": ["r²SCAN single point with independent-particle optics (13 atoms, 648 k-points, 175 bands, k·p interpolation between the k-points): 55 s on 16 vCPUs (AMD EPYC)."]}}